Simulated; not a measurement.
{"formula": "Cs2TlV3F12", "space_group": "P-1", "property": "relaxed structure and formation energy", "method": {"name": "r²SCAN+U (U = 1 eV on V)", "program": "our DFT code", "known_error": "On oxides and halides with a U in our tests, it missed measured formation enthalpies by 0.03 eV per atom and volumes by 1% on average. Its competing phases and elements may have used any of our builds. Put on one zero, their energies agreed within 0.13 meV per atom in nine of ten, but about one magnetic run in fifty ended in another state."}, "notes": ["A learned potential took the relaxation's first steps, and DFT finished it. No distortion of lower symmetry was looked for, except any that an order of spins or orbitals brings, so the crystal may be unstable against one.", "The values with spin–orbit coupling rest on a further run, with no atom moved and the spins started along c. All the others leave it out. In our tests on six compounds, our DFT code and VASP differed by 0.01 eV per atom on average in the coupling's effect on the formation energy.", "The hull is built from a list of measured and predicted phases of these elements, in the same method. Most of those were relaxed by a learned potential and then loosely by DFT, which in a few left the potential's cell as it was.", "The energies of the metals with a U, and of O₂, F₂ and Cl₂, each have a shift that is fitted to measured formation enthalpies.", "In our tests on fluorides of Cr and Co, the method favoured the metal's higher valence by about 0.2 eV per metal atom, which bears on the energy above the hull.", "A label such as V1 counts that element's sites, in the structure's order.", "The crystal's structure is within 0.1 Å of space group C2/m.", "The formation energy is relative to bcc Cs, hcp Tl, V's fitted energy and F₂'s fitted energy.", "Our list of phases has no other structure of this formula, so none was compared.", "In our tests on five chlorides and bromides, the gap in r²SCAN with a U was up to 1.5 eV too narrow. We have tested no fluoride, whose gap may be several eV too narrow.", "r²SCAN+U can choose the wrong magnetic order, or give one to a crystal that really has none.", "With a U, an order of the d orbitals can distort a crystal far more than it really does."], "caution": "Some of these results are doubtful; see the notes after them.", "structure": {"cell": {"a": 7.486, "b": 7.487, "c": 7.487, "alpha": 62.72, "beta": 60.27, "gamma": 62.75}, "sites": [["Cs", "2i", 0.3681, 0.8485, 0.3719], ["Tl", "1a", 0, 0, 0], ["V", "1c", 0, 0.5, 0], ["V", "1e", 0.5, 0.5, 0], ["V", "1g", 0, 0.5, 0.5], ["F", "2i", 0.0548, 0.2082, 0.5704], ["F", "2i", 0.103, 0.4431, 0.7301], ["F", "2i", 0.1158, 0.2127, 0.1252], ["F", "2i", 0.2804, 0.5551, 0.898], ["F", "2i", 0.297, 0.4763, 0.307], ["F", "2i", 0.4299, 0.7916, 0.9456]], "relaxed_in": "r²SCAN+U (U = 1 eV on V)", "before_relaxation": {"source": "a calculated one from the Alexandria database", "space_group": "R-3m", "cell": {"a": 7.669, "c": 19.358}, "sites": [["Cs", "6c", 0, 0, 0.3817], ["Tl", "3a", 0, 0, 0], ["V", "9d", 0.5, 0, 0.5], ["F", "18h", 0.1277, 0.8723, 0.1558], ["F", "18h", 0.1479, 0.8521, 0.735]]}}, "values": {"formation_energy_eV_per_atom": -3.095, "energy_above_hull_meV_per_atom": 0, "band_gap_eV": 1.65, "gap_is_direct": false, "least_direct_gap_eV": 1.67, "density_g_per_cm3": 4.57, "volume_Å3_per_atom": 17.17, "magnetic_order": "ferromagnetic", "kind_of_order_is_decided_in_this_method": false, "net_moment_μB_per_formula_unit": 6.0, "formation_energy_with_spin_orbit_eV_per_atom": -3.084, "band_gap_with_spin_orbit_eV": 1.65, "dimensions_of_bonding": 3, "is_polar": false, "nearest_neighbours_Å": {"V–F": 1.87, "Tl–F": 2.76, "Cs–F": 2.92}, "neighbours": {"Cs": "13 F at 2.92 to 3.83 Å [3 more F at 4.30 to 4.36 Å]", "Tl": "10 F (6 at 2.76, 2 at 3.21 and 2 at 3.23 Å) [2 more F at 3.80 Å]", "V1, V2 and V3": "6 F at 1.87 to 2.02 Å [VF₆ octahedron, angles 86 to 94°]", "F1 and F6": "1 V at 1.89 Å, 1 Tl at 2.76 Å and 2 Cs at 3.06 to 3.19 Å", "F2": "2 V at 1.95 and 2.02 Å (141° apart), 1 Tl at 3.21 Å and 2 Cs at 3.41 and 3.62 Å", "F3": "1 V at 1.87 Å, 1 Tl at 2.76 Å and 1 Cs at 2.92 Å", "F4": "2 V at 1.95 and 2.02 Å (141° apart), 1 Tl at 3.23 Å and 1 Cs at 3.41 Å", "F5": "2 V at 1.94 and 2.01 Å (145° apart) and 2 Cs at 3.34 and 3.61 Å"}, "shortest_distances_of_other_pairs_Å": {"V–V": 3.74, "Tl–V": 3.74}, "lowest_mixture_of_other_formulas": [{"formula": "CsVF4", "space_group": "Pmmn", "share_of_atoms": 0.667, "formation_energy_eV_per_atom": -3.224, "structure_is_from": "the Materials Project"}, {"formula": "TlVF4", "space_group": "C2/c", "share_of_atoms": 0.333, "formation_energy_eV_per_atom": -2.828, "structure_is_by_analogy": true}], "energy_above_that_mixture_meV_per_atom": -3}, "notes_on_the_results": {"notes": ["The crystal's relaxation began in space group R-3m with 18 atoms in the primitive cell, and didn't keep that symmetry.", "Through its 10 F, Tl shares faces with 2 V, and edges with 4 V. Through its 6 F, V1 shares faces with 2 Tl, and corners with 4 V (V–F–V 141°). Through their 6 F, V2 and V3 each share edges with 2 Tl, and corners with 4 V (V–F–V 141 to 145°). That count leaves out Cs.", "The magnetic order is undecided, since an order that lay near or below parallel spins in rougher runs has no final run on this structure.", "Occupations of the d shells' natural orbitals, out of 1 for each spin, with U = 1 eV on V: V1, majority 0.99 × 2, 0.24, 0.16, 0.14 and minority 0.20, 0.15, 0.10, 0.08, 0.06; V2, majority 0.99 × 2, 0.23, 0.16, 0.14 and minority 0.20, 0.15, 0.10, 0.08, 0.06; V3, majority 0.99 × 2, 0.24, 0.16, 0.14 and minority 0.20, 0.15, 0.10, 0.07, 0.06.", "The electrons with a U may settle in several states, and this is the lowest that a search found in this cell. The orbitals with a U have less symmetry than the starting structure, and the atoms were free to follow.", "The band gap is indirect, from the zone-boundary point k = (0.5, 0, 0) to the zone-boundary point k = (0.5, 0, 0.5). Both edges of the gap belong to the majority spin. The least direct gap within one spin lies at the zone-boundary point k = (0.5, 0, 0.5). Here k is in the reciprocal axes of the conventional cell."]}, "run_times": {"relaxation_and_ground_state": ["The learned potential PET-OMat, first guess at the structure, which DFT may not use (18 atoms): 8 s on 4 vCPUs (AMD EPYC).", "Our DFT code, r²SCAN+U single point, 8 runs (18 atoms): from 8 s (3×3×3 k-mesh, light settings) to 23 s (3×3×3 k-mesh, spin-polarised) on 4 vCPUs (Intel Xeon), summing to 2.1 min.", "Our DFT code, r²SCAN+U single point, 15 runs (spin-polarised): from 6 s (18 atoms, 3×3×3 k-mesh) to 98 s (72 atoms, 16 k-points, light settings) on 16 vCPUs, summing to 8.2 min.", "Our DFT code, r²SCAN+U search for the lowest filling of the orbitals, 3 runs (18 atoms, spin-polarised, light settings): from 2.8 min (2×2×2 k-mesh) to 4.5 min (12 k-points) on 4 vCPUs (Intel Xeon), summing to 11 min.", "Our DFT code, r²SCAN+U search for the lowest filling of the orbitals (72 atoms, 4 k-points, spin-polarised, light settings): 77 s on 16 vCPUs (Intel Xeon).", "Our DFT code, r²SCAN+U relaxation, 9 runs (spin-polarised): from 8 s (18 atoms, 3×3×3 k-mesh, 3 steps) to 11 min (72 atoms, 64 k-points, 6 steps) on 16 vCPUs, summing to 19 min.", "Our DFT code, r²SCAN+U single point with band energies, 3 runs (18 atoms, spin-polarised): from 12 s (3×3×3 k-mesh, bands at 21 k-points) to 55 s (5×5×5 k-mesh, bands at 158 k-points) on 16 vCPUs, summing to 82 s.", "Our DFT code, r²SCAN+U+SOC single point with band energies (18 atoms, 3×3×3 k-mesh, bands at 21 k-points): 25 s on 16 vCPUs (AMD EPYC).", "Together these used 9.0 vCPU-hours."]}}